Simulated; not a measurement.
{"formula": "Y2Ni2Pt", "space_group": "Immm", "property": "optical response and colour of a metal", "method": {"name": "r²SCAN", "program": "dft", "known_error": "In our tests on 21 metals, its reflectance near 633 nm missed the measured one by 4 percentage points in the median, but by 19 to 28 in copper, TiN and AuAl₂, and in an earlier test by 38 in VN."}, "notes": ["The spectrum is that of independent particles, without local fields or spin–orbit coupling. The free electrons' damping isn't calculated, but taken as 0.1 eV. The transitions between bands are smeared by 0.1 eV, and their lifetimes, which would smooth peaks and dips, are left out.", "A reflectance is a flat surface's at normal incidence, and the colour is that of its mirror reflection in daylight. They and ε are means over polarisations. The film is free-standing and has that mean ε, and the sunlight is AM1.5G. The sphere is far smaller than the wavelength, and a value for a range is a mean over photon energy. The dip is the lowest clear local minimum from 390 to 750 nm, and its place is only rough.", "The lowest plasmon is taken as the first energy at which ε₁ rises through zero with an ε₂ under 2, or under 5 if that zero is sharp. The strongest peak of energy loss can lie far higher. Over 8 eV ε₁ often grazes zero, so the plasmon can be many eV wide, and another zero could have counted. Its energy hasn't been tested against measurement."], "structure": {"cell": {"a": 4.354, "b": 5.147, "c": 8.09}, "sites": [["Y", "4i", 0, 0, 0.2964], ["Ni", "4g", 0, 0.2699, 0], ["Pt", "2b", 0, 0.5, 0.5]], "relaxed_in": "r²SCAN", "starting_structure": "a calculated one from the Alexandria database"}, "values": {"unscreened_plasma_energy_of_free_electrons_eV": 3.68, "least_unscreened_plasma_energy_over_polarisations_eV": 3.19, "polarisation_of_plasmon_and_onset": "along a", "lowest_plasmon_eV": 11.58, "interband_onset_eV": null, "reflectance_percent": {"450 nm": 57, "550 nm": 54, "633 nm": 55, "650 nm": 54}, "permittivity_at_633_nm": {"ε1": -0.56, "ε2": 22}, "dip_in_reflectance": {"wavelength_nm": 710, "reflectance_percent": 52}, "interband_ε2": {"0.5 eV": 50, "0.75 eV": 35, "1 eV": 26, "1.25 eV": 26, "1.5 eV": 24, "2 eV": 21, "3 eV": 14, "5 eV": 6.8}, "plasmonic_quality_−ε1/ε2_at_633_nm": 0.03, "colour_CIELAB": {"L*": 79, "a*": 1, "b*": -2, "C*": 2}, "sunlight_absorbed_by_an_opaque_piece_percent": 42, "daylight_through_a_10_nm_film_percent": 23, "width_of_hyperbolic_range_eV": 0.0, "absorption_of_a_small_sphere_in_water_um2_per_um3": {"400 to 700 nm": 15, "700 to 1350 nm": 5.9}, "mean_interband_ε2_from_800_to_2500_nm": 30}, "ground_state": {"method": "r²SCAN", "program": "dft", "energy_above_hull_meV_per_atom": 83, "magnetic_order": "none"}, "notes_on_the_results": {"notes": ["The free electrons' plasma energy is 3.68 eV (4.1 along a, 3.2 along b and 3.7 along c). The plasmon is given for light polarised along a, where the crystal conducts best. That polarisation's ε₁ first rises through zero at 1.15 eV, but with an ε₂ of 22 that is too damped to count as a plasmon. The lowest zero that is sharp, or has little loss, is the plasmon at 11.58 eV.", "For light polarised along a, the ε₂ of the transitions between bands is already over 1 at 0.3 eV, the lowest energy that is looked at, so no onset is given. A clear window, in which it stays under 1 just above the plasmon, is looked for only where the plasmon lies under 5 eV.", "At 633 nm, by axis, ε is −3.9 + 25i along a, −3.2 + 26i along b and 5.4 + 15i along c. Depending on the polarisation, it reflects 60% along a, 60% along b and 44% along c, a contrast of 16 points.", "The absorption of a small sphere of it in water has no strong, clear peak between 0.5 and 5 eV, but rises to 74 μm² per μm³ by 5 eV. The sphere's plasmon needs ε₁ near −3.5 and a small ε₂.", "From 0.55 eV to 1.73 eV, ε₁ is negative for one polarisation and positive for another, and that is the widest of several such stretches. But to count as hyperbolic it has to be larger in size than ε₂ in both, and no such range is 0.05 eV wide. Within that stretch it comes nearest at 0.70 eV, where ε is −44 + 34i along a, 12 + 43i along b and −20 + 43i along c."]}, "run_times": {"this_property": ["r²SCAN single point with independent-particle optics (5 atoms, 720 k-points, 92 bands, k·p interpolation between the k-points): 96 s on 4 vCPUs (AMD EPYC)."]}}